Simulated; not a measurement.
{"formula": "Sc3Pt12Al", "space_group": "P4/mmm", "property": "plasma frequency and Fermi velocity", "method": {"name": "r²SCAN", "program": "The DFT code and BoltzTraP2 26.3.1", "known_error": "In our tests on 28 metals, its plasma frequencies missed the measured ones by 13% in the median and were mostly too high, most of all in the magnets Fe and FeSn, at 1.7 and 2.6 times the measured."}, "notes": ["BoltzTraP2 interpolated the bands from 546 irreducible k-points. The sums over the Fermi surface are at 300 K, without spin–orbit coupling. The plasma frequency is Drude's, unscreened. All electrons are taken to have one mean free path λ, which isn't calculated. Correlations that make electrons heavier are left out."], "structure": {"cell": {"a": 3.962, "c": 15.78}, "sites": [["Sc", "1a", 0, 0, 0], ["Sc", "2g", 0, 0, 0.2529], ["Pt", "1c", 0.5, 0.5, 0], ["Pt", "1d", 0.5, 0.5, 0.5], ["Pt", "2h", 0.5, 0.5, 0.2535], ["Pt", "4i", 0, 0.5, 0.1265], ["Pt", "4i", 0, 0.5, 0.3801], ["Al", "1b", 0, 0, 0.5]], "relaxed_in": "r²SCAN", "starting_structure": "a calculated one from the Alexandria database"}, "values": {"plasma_frequency_eV": 3.9, "rms_fermi_velocity_1e5_m_per_s": 3.66, "resistivity_times_mean_free_path_1e-16_ohm_m2": 12.9, "lowest_plasma_frequency_eV": 3.04, "highest_plasma_frequency_eV": 4.27, "resistivity_times_mean_free_path_along_best_axis_1e-16_ohm_m2": 11.0, "resistivity_times_mean_free_path_along_worst_axis_1e-16_ohm_m2": 19.5}, "ground_state": {"method": "r²SCAN", "program": "dft", "energy_above_hull_meV_per_atom": 3, "magnetic_order": "none"}, "notes_on_the_results": {"notes": ["The plasma frequency is 4.27 eV in the ab plane and 3.04 along c, with a root mean square of 3.90. On their own k-mesh, these sums have 0.67 states per eV and atom at the Fermi level.", "The resistivity times λ is 11.0 × 10⁻¹⁶ Ω m² in the ab plane and 19.5 along c, with a harmonic mean of 12.9."]}, "run_times": {"this_property": ["r²SCAN single point with band energies, 7 runs (16 atoms, 196 k-points): from 17 s (bands at 44 k-points) to 65 s (bands at 320 k-points) on 16 vCPUs (Intel Xeon), summing to 5.0 min.", "BoltzTraP2, band interpolation and Boltzmann transport, 4 runs (16 atoms): from 3 s (14 bands, 44 irreducible k-points) to 6 s (14 bands, 546 irreducible k-points) on 4 vCPUs (Intel Xeon), summing to 18 s.", "Together these used 81 vCPU-minutes."]}}